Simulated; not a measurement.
{"formula": "Rb3Np2S7", "space_group": "Cmmm", "property": "electric field gradients and quadrupole couplings", "method": {"name": "r²SCAN+rVV10", "program": "dft", "known_error": "In our tests on 74 crystals, none a known magnet or with a U, 83 quadrupole couplings lay typically 10% from the measured ones, but small ones can be far off, and in four salts with nearly degenerate d orbitals Fe's Mössbauer splittings were mostly 1.6 to 3 times too large."}, "notes": ["The gradients are for atoms at rest. Vzz is the tensor's principal value of largest size. A coupling is the size of eQVzz/h, for the isotope's tabulated quadrupole moment Q (Stone, IAEA, INDC(NDS)-0833, 2021). A site's number counts its element's sites in the structure's order.", "Spin–orbit coupling is left out, which can move the gradients at and beside Np. In our tests it moved some heavy elements' by next to nothing, and Bi's in Bi₂Se₃ by over half.", "The gradients are those of the magnetic state, whose order, uneven filling of the orbitals or slight distortion can give a site a gradient or an asymmetry that the structure's symmetry forbids. Where it makes a site's atoms differ, the largest is given. An NQR line leaves out the hyperfine field of that order, which would split it.", "The remaining notes are on the crystal's structure and ground state.", "A partly filled 5f shell has several states in r²SCAN, and a calculation can end in one that is up to 0.1 eV per atom above the lowest, with another gap and another ranking of the magnetic orders.", "The ground state's moments on neptunium are the spins alone, without the orbital moments that spin–orbit coupling brings. The real moments on neptunium, and their order, may be quite different, or they may vanish.", "r²SCAN puts the filled 5f levels of neptunium too high and the empty ones too low, which can close a gap.", "r²SCAN+rVV10 can give a metal moments that are too large, or that the real one lacks, and can choose the wrong order."], "caution": "Some of these results are doubtful; see the notes after them.", "structure": {"cell": {"a": 5.188, "b": 25.1, "c": 5.151}, "sites": [["Rb", "2a", 0, 0, 0], ["Rb", "4i", 0, 0.1918, 0], ["Np", "4j", 0, 0.3973, 0.5], ["S", "2c", 0.5, 0, 0.5], ["S", "4i", 0, 0.3995, 0], ["S", "4j", 0, 0.1005, 0.5], ["S", "4j", 0, 0.3, 0.5]], "relaxed_in": "r²SCAN+rVV10", "starting_structure": "a calculated one from the Alexandria database"}, "values": {"sites": {"Rb1": {"Vzz_1e21_V_per_m2": 0.09, "asymmetry": 0.11, "Vzz_axis": "along a", "isotope": "87Rb", "quadrupole_coupling_size_MHz": 0.298, "highest_NQR_line_MHz": 0.149}, "Rb2": {"Vzz_1e21_V_per_m2": -2.82, "asymmetry": 0.45, "Vzz_axis": "along c", "isotope": "87Rb", "quadrupole_coupling_size_MHz": 9.12, "highest_NQR_line_MHz": 4.71}, "Np": {"Vzz_1e21_V_per_m2": null}, "S1": {"Vzz_1e21_V_per_m2": 3.96, "asymmetry": 0.11, "isotope": "33S", "quadrupole_coupling_size_MHz": 6.64, "highest_NQR_line_MHz": 3.33}, "S2": {"Vzz_1e21_V_per_m2": 1.24, "asymmetry": 0.16, "isotope": "33S", "quadrupole_coupling_size_MHz": 2.08, "highest_NQR_line_MHz": 1.04}, "S3": {"Vzz_1e21_V_per_m2": -0.6, "asymmetry": 0.73, "isotope": "33S", "quadrupole_coupling_size_MHz": 1.01, "highest_NQR_line_MHz": 0.547}, "S4": {"Vzz_1e21_V_per_m2": 1.39, "asymmetry": 1.0, "isotope": "33S", "quadrupole_coupling_size_MHz": 2.34, "highest_NQR_line_MHz": 1.35}}}, "ground_state": {"method": "r²SCAN+rVV10", "program": "dft", "energy_above_hull_meV_per_atom": 133, "magnetic_order": "antiferromagnetic"}, "notes_on_the_results": {"notes": ["In 10²¹ V/m², Vzz comes out as +6.83 (asymmetry 0.49) at Np. That isn't given as a value, since the f shell may be partly filled, and this calculation can't be relied on for which of its orbitals are filled.", "At S1, S2, S3 and S4, a coarser mesh of k-points may change the gradient by up to a quarter, or by 0.04 × 10²¹ V/m² where it is small.", "Where the asymmetry is near 1, Vzz's sign and axis say little.", "The remaining notes are on the crystal's structure and ground state.", "Spin–orbit coupling takes the ground state's density of states at the Fermi level from 0.16 to 0.22 per eV per atom."]}, "run_times": {"this_property": ["r²SCAN+rVV10 single point with electric field gradients, 2 runs (12 atoms, spin-polarised): 3.4 min (256 k-points) and 7.2 min (576 k-points) on 16 vCPUs (Intel Xeon)."]}}